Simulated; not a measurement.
{"fragment": "CH2CCH", "formula": "C3H3", "face": "Ru(0001)", "about": "Part of a network of reactions for the thermal atomic layer deposition of Ru on itself. The slab was cut from the crystal at rev-vdW-DF2's lattice (a = 2.711, c = 4.276 Å), and is 6.4 Å thick, with its lowest 50% of atoms held. In rev-vdW-DF2's tests of this slab with Cl, CO and an adatom, a finer k-mesh than the energies' moved an energy of adsorption by up to 0.01 eV (0.5%), a wider cell (where the site was the same) by 0.01 eV (0.6%), and more held layers by 0.07 eV (3.3%), where the percentages are of those energies' mean size.", "method": "Plane-wave PAW DFT. rev-vdW-DF2 made the structures and vibrations, from starts that learned potentials proposed, and r²SCAN+rVV10, optB88-vdW and RPBE are single points on those structures. optB88-vdW is close kin to rev-vdW-DF2, so their agreement shows little, and RPBE has no dispersion, so it binds large fragments too weakly. A star marks what is adsorbed. Each fragment is alone in its cell on a clean face, where a film that grows is crowded and rough. Energies are electronic, with no zero-point energy unless they say so. The slab is Ru64, with its lowest 32 atoms held, in a cell of 1.02 nm² by 22.5 Å, with a dipole correction. Its k-mesh is 2×2 shifted for structures and 3×3 shifted for energies, which are extrapolated from a Gaussian smearing of 0.2 eV. Each energy had a search for lower electronic states. rev-vdW-DF2's also tested for a magnet, and the other methods have spin only where it found one. Free molecules and solids were relaxed in rev-vdW-DF2 too, in cells and meshes of their own, and each method has one cutoff for them and the slab. Atoms count as bonded within 1.22 times the sum of their covalent radii plus 0.1 Å, and hollows of different stacking aren't told apart. Wavenumbers are with the slab held still, so by the reduced mass the stretch of a bond to one of its atoms is too low, by up to about half where that atom is much the lighter.", "search": "The learned potential PET-MAD relaxed 48 starts, which were made by docking it at random sites. It then tried 32 changes to the lowest. Another learned potential relaxed 96 more starts. DFT relaxed 2 of the proposed structures.", "known_errors": ["Against 9 binding energies of H, O and small molecules on Ru, Rh and Ir, derived from measurements, the mean absolute error was 0.33 eV (29% of the mean size) in rev-vdW-DF2, 0.49 (43%) in r²SCAN+rVV10, 0.33 (29%) in optB88-vdW and 0.29 (25%) in RPBE. In rev-vdW-DF2, all of them were too strong. RPBE's error is mostly that of NH₃ and two alkanes, which it binds too weakly or not at all. In rev-vdW-DF2, 7 differences between them of over 0.2 eV (0.61 on average) were 25% off, and 100% had the right sign. So rev-vdW-DF2 missed our pass mark (0.2 eV and 25%, with differences under 50% off and 85% right in sign). Trends between faces are barely tested. No measured case had a halogen, a precursor or a large ligand, or was on Mo or a compound.", "A random 75 early fragments were searched again, about three times as hard and from another seed. In rev-vdW-DF2 that found a state over 0.1 eV lower (3% of a mean formation energy) in 6 of them, by at most 0.8 eV. The larger ones among them had had about 50 to 65 starts on PET-MAD, where later ones have 112."], "formation_energy_eV": {"reaction": "3 CH4(g) → CH2CCH* + 4.5 H2(g)", "rev-vdW-DF2": 2.25, "r²SCAN+rVV10": 2.48, "optB88-vdW": 2.4, "RPBE": 3.41, "range": "1.16 eV, 44% of their mean size (0.23 eV without RPBE)", "signs": "agree"}, "in_rev-vdW-DF2": {"bonded": "C to 3 Ru (×2); C to 1 Ru", "bonds_to_the_slab_Å": {"C1–Ru(s)": [2.16, 2.2, 2.22], "C3–Ru(s)": [2.14, 2.16, 2.21], "C4–Ru(s)": [2.18]}, "own_bonds_Å": {"C1–H2": 1.1, "C1–C3": 1.42, "C3–C4": 1.43, "C4–H5": 1.09, "C4–H6": 1.09}, "bader_charge_e": -0.67, "bader_charges_e": {"C1": -0.36, "H2": 0.09, "C3": -0.38, "C4": -0.11, "H5": 0.05, "H6": 0.05}, "work_function_eV": {"clean": 5.3, "with_it": 4.83}, "d_band_centre_of_the_bonded_atoms_when_clean_eV": -1.46, "largest_move_of_a_slab_atom_Å": 0.12, "wavenumbers_cm-1": "152 199 253 304 387 399 531 630 764 823 859 978 985 1338 1395 2989 2999 3065", "poses_and_their_eV_above_it_on_the_structures_mesh": [["C to 3 Ru (×2); C to 1 Ru", 0.0], ["C to 2 Ru (×3)", 0.42]], "structure_Å": "C1 0.00 0.00 1.57; H2 0.00 -0.46 2.57; C3 0.02 1.42 1.48; C4 0.02 2.66 2.20; H5 -0.89 2.95 2.72; H6 0.95 2.96 2.70; Ru(s) 0.01 -1.54 0.06; Ru(s) -1.44 0.71 0.06; Ru(s) 1.46 0.72 0.06; Ru(s) 0.01 3.11 0.07"}, "run_times": ["a search for a fragment's poses with the learned potential PET-MAD (70 atoms): 180 s on 16 vCPUs (AMD EPYC).", "relaxations with a learned potential, and not DFT (70 atoms): 13 s on one shared H100.", "rev-vdW-DF2 relaxation of a slab, 3 runs (64 to 70 atoms): 29 to 51 s each on 16 vCPUs (AMD EPYC).", "rev-vdW-DF2 single point on a slab, with a search for lower electronic states, 3 runs (64 to 70 atoms): 16 to 310 s each on 16 vCPUs (AMD EPYC).", "r²SCAN+rVV10 single point on a slab, with a search for lower electronic states, 2 runs (64 to 70 atoms): 125 to 130 s each on 16 vCPUs (AMD EPYC).", "optB88-vdW single point on a slab, with a search for lower electronic states, 2 runs (64 to 70 atoms): 32 to 41 s each on 16 vCPUs (AMD EPYC).", "RPBE single point on a slab, with a search for lower electronic states, 2 runs (64 to 70 atoms): 24 to 46 s each on 16 vCPUs (AMD EPYC).", "rev-vdW-DF2 force constants of an adsorbate by finite differences in the DFT code (70 atoms): 385 s on 16 vCPUs (AMD EPYC)."]}